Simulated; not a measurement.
{"formula": "LiBH4·H2O", "space_group": "P2_1/c", "property": "lattice thermal conductivity", "of": {"temperature_K": 600}, "method": {"name": "the phonons' Boltzmann equation with three-phonon, four-phonon and isotope scattering, and wave-like tunnelling between branches, on forces from r²SCAN+rVV10", "program": "The DFT code, phono3py 4.13 and FourPhonon 1.3, with our own scripts for the force constants", "known_error": "In our tests near 300 K, some in PBEsol, crystals that were too anharmonic for this method or had imaginary modes came out at 0.3 to 4 times the measured value."}, "notes": ["The crystal is taken as perfectly ordered, and any mixing of its elements on one kind of site, as in a solid solution, would usually lower the conductivity, and greatly if their masses differ widely.", "Wavevectors q are in the reciprocal axes of the conventional cell.", "The remaining notes are on the crystal's structure and ground state.", "The gap in r²SCAN+rVV10 is typically 20 to 30% too narrow, by our tests."], "caution": "Some of these results are doubtful; see the notes after them.", "structure": {"cell": {"a": 5.96, "b": 6.056, "c": 9.744, "beta": 115.17}, "sites": [["Li", "4e", 0.0025, 0.0701, 0.3623], ["H", "4e", 0.0072, 0.0991, 0.8111], ["H", "4e", 0.2062, 0.2043, 0.1053], ["H", "4e", 0.2689, 0.5805, 0.6267], ["H", "4e", 0.2954, 0.7137, 0.2926], ["H", "4e", 0.3152, 0.0365, 0.3298], ["H", "4e", 0.3774, 0.0979, 0.6239], ["B", "4e", 0.2185, 0.6071, 0.7345], ["O", "4e", 0.2028, 0.139, 0.5804]], "relaxed_in": "r²SCAN+rVV10", "starting_structure": "a calculated one from the Materials Cloud three-dimensional crystals database, as copied in the data set Massive Atomic Diversity"}, "values": {"conductivity_W_per_m_K": null}, "ground_state": {"method": "r²SCAN+rVV10", "program": "dft", "energy_above_hull_meV_per_atom": 86, "magnetic_order": "none"}, "notes_on_the_results": {"notes": ["The conductivity isn't settled, since at 600 K the calculated widths of its phonons are on average 88.7% of their frequencies, counting none as over 100%, and we trust this perturbation theory only up to 8%. Without four-phonon scattering, whose calculated rates are unsure once they are so high, the mean width would be 14.7%. The fitted force constants give no imaginary phonon.", "Much of the heat would pass by tunnelling between modes, which this method overestimates in a crystal of weakly bound layers, chains or molecules. The solution itself came to 4.63 W/(m K), as a mean over directions. That and the figures below may be far off, and count as no values. In our tests, crystals that were too anharmonic mostly came out at 0.4 to 0.9 times their measured conductivities, but CuI at 4 times. The force constants were fitted to the forces in 70 randomly displaced supercells, with Born charges found by perturbation theory with r²SCAN.", "By direction, the solution came to 4.76 W/(m K) along a, 5.57 along b and 3.45 along c, and its principal values are 3.43, 4.89 and 5.57. The lowest lies 7° from c. The lowest isn't settled, since much of it is tunnelling between modes, which this method overestimates across weakly bound layers or chains.", "The heat capacity is 3.02 MJ/(m³ K). In displacements as large as classical thermal motion's, the cubic forces are 28% of the harmonic ones. The strongest bonds set that figure, which says little of a loosely held atom. Over all the modes, most of which carry little heat, the phonons' widths are on average 88.7% of their frequencies, and would be 14.7% without four-phonon scattering. Four-phonon collisions make 83% of the scattering of those that carry the heat.", "Half of the heat is carried by phonons below 39 cm⁻¹, and nine tenths below 77, in a spectrum that reaches 3615 and whose widest gap runs from 2433 to 3511. Half is carried by free paths of over 1.0 nm, in modes that hold 0.29% of the heat capacity. Half is carried by phonons that are faster than 2.8 km/s, and half by those that live longer than 0.36 ps. These medians follow whichever modes still carry the heat, so more scattering can raise them.", "By frequency, in steps of 20 cm⁻¹ from zero, the shares of the heat are 8, 44, 27, 12, 3 and 2%, with 5% above 120. By branch, counted from the lowest at each wavevector, the first 6 carry 42, 32, 14, 4, 1 and 0%, and the other 102 together 6%.", "These are the 8 modes with the largest shares of the heat on this mesh of 147 wavevectors, each with its number of equivalent wavevectors, its frequency, speed and lifetime, and their joint share: branch 1 at q = (1/7, 0, −1/3), ×2, 25 cm⁻¹, 3.3 km/s, 1.3 ps, 12.5%; branch 1 at q = (1/7, 0, 0), ×2, 13 cm⁻¹, 1.6 km/s, 2.9 ps, 4.7%; branch 2 at q = (1/7, 1/7, −1/3), ×4, 40 cm⁻¹, 2.6 km/s, 0.47 ps, 4.5%; branch 2 at q = (1/7, 0, −1/3), ×2, 38 cm⁻¹, 3.1 km/s, 0.48 ps, 4.1%; branch 2 at q = (0, 0, 1/3), ×2, 41 cm⁻¹, 3.1 km/s, 0.51 ps, 4.1%; branch 2 at q = (0, 1/7, 1/3), ×4, 42 cm⁻¹, 2.7 km/s, 0.41 ps, 4.0%; branch 1 at q = (1/7, 1/7, 0), ×4, 28 cm⁻¹, 3.1 km/s, 0.38 ps, 4.0%; branch 2 at q = (0, 1/7, 0), ×2, 25 cm⁻¹, 3.2 km/s, 0.63 ps, 3.5%. The modes nearest Γ also stand for the longer waves that the mesh misses, so their shares, and those of the lowest frequencies, depend on the mesh. The four-phonon rates are sampled at random, so the lifetime and share of a mode that is scattered mostly that way can be far off.", "It would be 10% higher without four-phonon scattering, the same with one isotope of each element, and the same by relaxation times. Tunnelling between modes gives 99% of it, or 4.6 W/(m K), which is left out of the shares of the heat above. In grains of 100 nm, whose walls scatter every phonon, it is 4.63 W/(m K), or 100% as much. That includes 4.6 W/(m K) of tunnelling, which was calculated again with the walls' scattering added to the modes' widths. Of the heat in those grains, tunnelling aside, half is carried below 39 cm⁻¹ and nine tenths below 77, and the lowest three branches carry 88%. Tunnelling isn't calculated again for the mean values without four-phonon scattering and with one isotope of each element, but is held at 4.6 W/(m K).", "By the fitted force constants, the lowest optical mode at Γ is 93 cm⁻¹, moving the atoms mostly along b, with 36% of its kinetic energy on O, 31% on B, 21% on H and 13% on Li; and the lowest mode of the waves that double the cell, at q = (1/2, 0, 0), is 30 cm⁻¹, moving the atoms mostly along c, with 41% of its kinetic energy on O, 27% on B, 18% on Li and 14% on H. Under 40 cm⁻¹ the fit can be off by tens of cm⁻¹, and can hide a weak instability. A mode can be low because its atoms are heavy, so these shares needn't show which atom is held most loosely.", "At 600 K its phonons are strongly damped. Heat then also shifts their frequencies, which is left out, and can change the value by a third or more. The widths and the four-phonon share may be too high, and the conductivity too low, since the crystal has stiff bonds, with phonons up to 3615 cm⁻¹, and where such bonds swing, as in a molecular ion, this method can overstate four-phonon scattering. Hydrogen's zero-point motion is large, and its effect on the force constants is left out. In our test, r²SCAN gave LiH 1.5 times its measured conductivity, and NaH 3 times a pressed pellet's.", "In its harmonic spectrum, by frozen waves, a mode at Γ or on the zone's boundary is too soft, beside the calculation's noise, to be sure of its frequency or that it's real."]}, "run_times": {"this_property": ["Drawing of randomly displaced supercells: 4 s on 4 vCPUs (AMD EPYC).", "r²SCAN+rVV10 single point, 74 runs: from 5 s (144 atoms, 2 k-points) to 12 s (180 atoms, 4 k-points) on 16 vCPUs, summing to 9.8 min.", "r²SCAN DFPT permittivity and Born charges with their ground state (36 atoms, 36 k-points, further k-points of its own for the field's response): 9 s on 16 vCPUs (AMD EPYC).", "phono3py and FourPhonon, phonon Boltzmann transport with three-phonon scattering and randomly sampled four-phonon processes, after a fit of force constants to given forces (36 atoms, 147 three-phonon q-points): 8.8 min on 16 vCPUs (AMD EPYC).", "Together these used 5.0 vCPU-hours."]}}